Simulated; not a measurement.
{"formula": "RbEuS2", "space_group": "R-3m", "property": "electric field gradients and quadrupole couplings", "method": {"name": "r²SCAN+rVV10", "program": "dft", "known_error": "In our tests on 74 crystals, none a known magnet or with a U, 83 quadrupole couplings lay typically 10% from the measured ones, but small ones can be far off, and in four salts with nearly degenerate d orbitals Fe's Mössbauer splittings were mostly 1.6 to 3 times too large."}, "notes": ["The gradients are for atoms at rest. Vzz is the tensor's principal value of largest size. A coupling is the size of eQVzz/h, for the isotope's tabulated quadrupole moment Q (Stone, IAEA, INDC(NDS)-0833, 2021).", "Spin–orbit coupling is left out, which can move the gradients at and beside Eu. In our tests it moved some heavy elements' by next to nothing, and Bi's in Bi₂Se₃ by over half.", "The gradients are those of the magnetic state, whose order, uneven filling of the orbitals or slight distortion can give a site a gradient or an asymmetry that the structure's symmetry forbids. Where it makes a site's atoms differ, the largest is given. An NQR line leaves out the hyperfine field of that order, which would split it.", "The remaining notes are on the crystal's structure and ground state.", "r²SCAN can make the volume of a compound of divalent Eu 5% too small. It also binds trivalent Eu too weakly, by about 0.6 eV for each Eu atom beyond its usual error, in our test against measurement."], "caution": "Some of these results are doubtful; see the notes after them.", "values": {"sites": {"Rb": {"Vzz_1e21_V_per_m2": -5.65, "asymmetry": 0.0, "Vzz_axis": "along c", "isotope": "87Rb", "quadrupole_coupling_size_MHz": 18.2, "highest_NQR_line_MHz": 9.11}, "Eu": {"Vzz_1e21_V_per_m2": null}, "S": {"Vzz_1e21_V_per_m2": 1.53, "asymmetry": 0.0, "isotope": "33S", "quadrupole_coupling_size_MHz": 2.57, "highest_NQR_line_MHz": 1.29}}}, "structure": {"cell": {"a": 4.186, "c": 22.537}, "sites": [["Rb", "3a", 0, 0, 0], ["Eu", "3b", 0, 0, 0.5], ["S", "6c", 0, 0, 0.2315]], "relaxed_in": "r²SCAN+rVV10", "starting_structure": "a measured one from the Crystallography Open Database"}, "ground_state": {"method": "r²SCAN+rVV10", "program": "dft", "energy_above_hull_meV_per_atom": 28, "magnetic_order": "ferromagnetic", "kind_of_order_is_decided_in_this_method": false}, "notes_on_the_results": {"notes": ["In 10²¹ V/m², Vzz comes out as +5.82 (asymmetry 0.00) at Eu. That isn't given as a value, since the f shell isn't half full, and this calculation can't be relied on for which of its orbitals are filled.", "At S, a coarser mesh of k-points may change the gradient by up to a quarter, or by 0.04 × 10²¹ V/m² where it is small.", "The remaining notes are on the crystal's structure and ground state.", "Its Eu has a moment of about 6 μB, which marks it as trivalent, or nearly so. The real trivalent ion has no moment in its ground state, since its orbital moment, which is left out here, cancels its spin. r²SCAN+rVV10 also puts its one empty majority-spin 4f level at or just above the Fermi level, which closes any real gap or makes it far too narrow.", "The magnetic order is undecided, since the lowest states are too close to rank with confidence.", "r²SCAN puts europium's filled 4f states too high, which often closes a gap, and then makes its magnetic order unreliable. In that functional the crystal's electrons nearly fill whole bands, so the real one may well be a semiconductor.", "r²SCAN+rVV10 can choose the wrong magnetic order in a metal."]}, "run_times": {"this_property": ["r²SCAN+rVV10 single point with electric field gradients, 2 runs (4 atoms, spin-polarised): 37 s (4,000 k-points) and 83 s (10,584 k-points) on 16 vCPUs (AMD EPYC)."]}}